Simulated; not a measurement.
{"formula": "Hf3CuC", "space_group": "Cmcm", "property": "orbital make-up of the electronic states", "method": {"name": "r²SCAN, with Löwdin's projections of the states", "program": "our DFT code", "known_error": "In our tests on 61 crystals, our DFT code and VASP agreed within 0.05 eV on a centre and 1 point on a share nine times in ten, but another choice of orbitals often changes a share by 10 to 60% of itself, and typically moves a centre by 0.1 eV, or by 0.3 for an early metal's d and 0.7 for a metal's p."}, "notes": ["Our DFT code projects the states on free atoms' orbitals, made orthogonal by Löwdin's method, and our own script averages over energy, so counts and shares are approximate.", "A shell's centre is the mean energy of the middle 80% of its filled states, over all its element's atoms, and its marks are the means around their 10% and 90% points. Its count includes its share of the bonds, so a formally empty shell has one too.", "Energies are from the Fermi level, and states are counted down to −12 eV, or −17 for Hf 5d and C 2p. A shell may have gaps between its marks, so its centre is a mean and needn't be a level. Weight in a distant band can pull a mark far out, and the centre too.", "Densities of states are of both spins, and are converged to about 5%, except beside narrow peaks and in dips. Those at the Fermi level are averaged over about 0.1 eV, so beside a steep edge they take in its tail.", "The rest of the states lies in shells that aren't named, such as most elements' outer s, or in no orbital, as between the atoms. Most metals' empty p shells aren't projected on, so their neighbours' counts and shares take in part of that weight.", "These states are calculated without spin–orbit coupling, which would split Hf 5d."], "values": {"filled_shells": {"Hf 5d": {"electrons_per_atom": 3.0, "centre_eV": -2.22, "lower_mark_eV": -6.1, "upper_mark_eV": -0.4}, "Cu 3d": {"electrons_per_atom": 9.6, "centre_eV": -3.63, "lower_mark_eV": -4.1, "upper_mark_eV": -3.0}, "C 2p": {"electrons_per_atom": 3.4, "centre_eV": -3.33, "lower_mark_eV": -5.2, "upper_mark_eV": -1.6}}, "states_at_the_fermi_level_per_eV_per_atom": 0.39, "mean_states_per_eV_per_atom_in_ranges_from_the_fermi_level": {"−1.5 to 0 eV": 0.74, "−0.3 to 0 eV": 0.4, "0 to 0.3 eV": 0.47, "0 to 1.5 eV": 0.54}, "shares_at_the_fermi_level_percent": {"Hf 5d": 79, "Cu 3d": 5, "C 2p": 3, "the rest": 13}, "states_at_the_fermi_level_per_eV_per_atom_of_its_element": {"Hf 5d": 0.51, "Cu 3d": 0.09, "C 2p": 0.058}}, "structure": {"cell": {"a": 3.318, "b": 11.212, "c": 8.814}, "sites": [["Hf", "4c", 0, 0.0603, 0.25], ["Hf", "8f", 0, 0.3705, 0.059], ["Cu", "4c", 0, 0.7504, 0.25], ["C", "4a", 0, 0, 0]], "relaxed_in": "r²SCAN", "starting_structure": "a calculated one from the Alexandria database"}, "ground_state": {"method": "r²SCAN", "program": "our DFT code", "energy_above_hull_meV_per_atom": 0, "magnetic_order": "none"}, "notes_on_the_results": {"notes": ["Within 1.5 eV of the Fermi level the density of states, per eV and atom and averaged over about 0.1 eV, is highest (1.06) at −1.15 eV. It stays above half of that from −1.73 to −0.28 eV, which reaches beyond those 1.5 eV. Within 1.5 eV of the Fermi level it is lowest (0.38) at −0.05 eV."]}, "run_times": {"this_property": ["Our DFT code, r²SCAN single point with density of states (10 atoms, 484 k-points, 3,528-point k-mesh for the density of states): 62 s on 16 vCPUs (AMD EPYC)."]}}